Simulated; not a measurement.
{"formula": "Cs3TmY2S6", "space_group": "C2/m", "property": "band gap", "method": {"name": "HSE06, without phonons or spin–orbit coupling", "program": "our DFT code", "known_error": "In our tests on six semiconductors with 4f electrons in the core, HSE06's gap was narrower than the measured one, mostly an edge of absorption, by 0.35 eV on average and by up to 0.6."}, "notes": ["HSE06's band edges were sought on its k-mesh, at points where the ground state's bands lie at or near their edges, and where its own levels pointed to a narrower gap. So a place that symmetry doesn't fix is usually taken from those bands, and is only rough.", "Real 4f levels can lie within the gap, and absorb light below it.", "Coordinates of k are in the reciprocal axes of the conventional cell.", "The remaining notes are on the crystal's structure and ground state.", "Tm is calculated as trivalent, with its 4f electrons held in the core, so their moment and levels are left out. Its PAW file is pslibrary's, regenerated with an added f projector that was set by agreement with VASP.", "Tm's empty 4f level may really lie below the conduction band, and narrow the gap."], "structure": {"cell": {"a": 6.998, "b": 12.119, "c": 8.347, "beta": 106.23}, "sites": [["Cs", "2a", 0, 0, 0], ["Cs", "4g", 0, 0.3326, 0], ["Tm", "2d", 0, 0.5, 0.5], ["Y", "4h", 0, 0.1666, 0.5], ["S", "4i", 0.2315, 0, 0.6825], ["S", "8j", 0.2254, 0.3353, 0.6821]], "relaxed_in": "r²SCAN+rVV10", "starting_structure": "a calculated one from the Alexandria database"}, "values": {"band_gap_eV": 3.04, "gap_type": "indirect", "valence_top_at": "Γ", "conduction_bottom_at": "zone-boundary point k = (0, 1, 0)", "least_direct_gap_eV": 3.39, "least_direct_gap_at": "near k = (0.5, 0.34, −0.48)"}, "ground_state": {"method": "r²SCAN+rVV10", "program": "our DFT code", "energy_above_hull_meV_per_atom": 3, "band_gap_eV": 2.44, "magnetic_order_without_4f_moments": "none"}, "run_times": {"this_property": ["Our DFT code, HSE06 single point with band energies (12 atoms, 30 k-points, bands at 5 k-points): 4.2 min on 16 vCPUs (Intel Xeon)."]}}